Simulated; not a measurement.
{"fragment": "CH3CHOH", "formula": "C2H5O", "covered_by": "F*, 12 in the cell, or 11.8 a nm²", "face": "Ru(0001)", "about": "Part of a network of reactions for the thermal atomic layer deposition of Ru on itself. The slab was cut from the crystal at rev-vdW-DF2's lattice (a = 2.711, c = 4.276 Å), and is 6.4 Å thick, with its lowest 50% of atoms held. In rev-vdW-DF2's tests of this slab with Cl, CO and an adatom, a finer k-mesh than the energies' moved an energy of adsorption by up to 0.01 eV (0.5%), a wider cell (where the site was the same) by 0.01 eV (0.6%), and more held layers by 0.07 eV (3.3%), where the percentages are of those energies' mean size.", "method": "Plane-wave PAW DFT in our DFT code. rev-vdW-DF2 made the structures and vibrations, from starts that learned potentials proposed, and r²SCAN+rVV10, optB88-vdW and RPBE are single points on those structures. optB88-vdW is close kin to rev-vdW-DF2, so their agreement shows little. RPBE has no dispersion, so it binds large fragments too weakly, to the slab and to each other. A star marks what is adsorbed. Energies are electronic, with no zero-point energy unless they say so. PET-MAD ran with D3 dispersion. The slab is Ru64, with its lowest 32 atoms held, in a cell of 1.02 nm² by 25 Å, with a dipole correction. Its k-mesh is 2×2 shifted for structures and 3×3 shifted for energies, which are extrapolated from a Gaussian smearing of 0.2 eV. Each energy had a search for lower electronic states. rev-vdW-DF2's also tested for a magnet, and the other methods have spin only where it found one. In a bond or a structure the slab's atoms are marked (s) and the layer's (l), and z is from the slab's highest atom under the layer alone. Atoms count as bonded within 1.22 times the sum of their covalent radii plus 0.1 Å, and hollows of different stacking aren't told apart. Wavenumbers are with the slab held still, so by the reduced mass the stretch of a bond to one of its atoms is too low, by up to about half where that atom is much the lighter. The layer is held still too, so the stretch of a heavy atom's bond to one of its light atoms can be several times too low. The layer's copies are spectators, and whatever the equation names is added to them. Every structure has that same count, which stay whole on the slab but are arranged anew, and its energy is taken against the layer alone, as its own search arranged it, which needn't be the lowest way. What is added can squeeze the spectators into the rest of a small cell, which can cost more than on a wide face at this coverage. Only a metal atom that is added, bare or in a complex, may bond to spectators, and not if one of its ligands is their like. Any other bond to one counts as another species, and so as another step. Whether such a layer would form, or last at a process's temperature, isn't tested here.", "the_layer_alone_in_rev-vdW-DF2": {"copies_by_their_bonds": {"F to 3 Ru": 8, "F to 1 Ru": 4}}, "known_errors": ["Against 9 binding energies of H, O and small molecules on Ru, Rh and Ir, derived from measurements, the mean absolute error was 0.33 eV (29% of the mean size) in rev-vdW-DF2, 0.49 (43%) in r²SCAN+rVV10, 0.33 (29%) in optB88-vdW and 0.29 (25%) in RPBE. In rev-vdW-DF2, all of them were too strong. RPBE's error is mostly that of NH₃ and two alkanes, which it binds too weakly or not at all. In rev-vdW-DF2, 7 differences between them of over 0.2 eV (0.61 on average) were 25% off, and 100% had the right sign. So rev-vdW-DF2 missed our pass mark (0.2 eV and 25%, with differences under 50% off and 85% right in sign). Trends between faces are barely tested. No measured case had a halogen, a precursor or a large ligand, or was on Mo or a compound.", "That check is of clean faces. Among spectators only two values were checked, water's binding among O on Ru and CO's barrier to burning among O on Rh (with 0.44 of a layer, against the measured 0.5), and the mean absolute error was 0.18 eV (20% of the mean size) in rev-vdW-DF2, 0.33 (37%) in r²SCAN+rVV10, 0.18 (21%) in optB88-vdW and 0.27 (30%) in RPBE. These are too few for a pass.", "A lower arrangement may exist. A fragment that is no step's reactant has seldom had such a start.", "Of 161 random states and tops on covered faces, a search twice as long from another seed found one lower by over 0.1 eV for 29 (18%), by 1.12 eV at most, and only a higher one for 25. It found one for 1 of the 2 that had none.", "In 14 random cases with no spin in the narrower cells, VASP's r²SCAN+rVV10 gave the saddles' heights over their two ends within 0.008 eV of this program's on average (1.0% of their mean size), and 0.04 eV at worst."], "search": "The learned potential PET-MAD relaxed 72 starts, and then 32 changes to the lowest. Some were set aside, as it bonded to a spectator (21 starts). Another learned potential relaxed the lowest again. DFT relaxed 3 of the proposed structures.", "reaction": "2 CH4(g) + H2O(g) → CH3CHOH* + 2.5 H2(g)", "its_energy_eV": {"covered": {"rev-vdW-DF2": 0.57, "r²SCAN+rVV10": 0.76, "optB88-vdW": 0.42, "RPBE": 1.32, "range": "0.90 eV, 117% of their mean size (0.34 eV without RPBE)", "signs": "agree"}, "clean": {"rev-vdW-DF2": 1.23, "r²SCAN+rVV10": 1.24, "optB88-vdW": 1.26, "RPBE": 2.47}}, "rise_from_the_clean_face_eV": {"rev-vdW-DF2": -0.66, "r²SCAN+rVV10": -0.48, "optB88-vdW": -0.84, "RPBE": -1.15, "range": "0.67 eV, 86% of their mean size (0.36 eV without RPBE)", "signs": "agree"}, "in_rev-vdW-DF2": {"bonded": "it lies clear of the slab", "bonded_on_the_clean_face": "C to 2 Ru; H to 1 Ru; O to 1 Ru", "bonds_to_the_slab_Å": "none, and the nearest contact is 3.20 Å", "own_bonds_Å": {"C1–H2": 1.1, "C1–H3": 1.1, "C1–H4": 1.09, "C1–C5": 1.46, "C5–H6": 1.1, "C5–O7": 1.26, "O7–H8": 1.06}, "bader_charge_e": 0.86, "bader_charges_e": {"C1": 0.02, "H2": 0.07, "H3": 0.12, "H4": 0.07, "C5": 0.85, "H6": 0.17, "O7": -1.1, "H8": 0.66}, "work_function_eV": {"the_layer_alone": 7.5, "with_it": 5.61}, "wavenumbers_cm-1": "38 63 75 142 152 235 274 507 804 905 1073 1122 1156 1322 1338 1390 1394 1450 1606 2259 2937 2977 3015 3079", "to_the_nearest_spectators_Å": ["H8–F(l) 1.38", "H6–F(l) 2.07", "C5–F(l) 2.35"], "structure_Å": "C1 0.00 0.00 4.53; H2 -0.39 0.72 5.27; H3 0.62 0.60 3.84; H4 0.59 -0.79 5.01; C5 -1.12 -0.53 3.76; H6 -1.78 0.15 3.20; O7 -1.40 -1.76 3.78; H8 -2.14 -2.01 3.06; F(l) -2.99 -2.24 2.00; F(l) -2.92 0.83 1.61; F(l) -0.18 -0.65 1.61"}, "notes": ["CH3CHOH* is bound differently on the clean face (C to 2 Ru; H to 1 Ru; O to 1 Ru), so the two faces' values are of unlike states."], "doubts": ["Some of these results are doubtful; see the notes after them."], "notes_on_the_results": {"doubts": ["CH3CHOH* has no bond to the surface, but a Bader charge of +0.86 e in rev-vdW-DF2. The energy of such a transfer of charge depends on the cell's area, and these functionals tend to overstate it."]}, "run_times": ["a search for a fragment's layers with the learned potential PET-MAD (88 atoms): 1,569 s on 16 vCPUs (AMD EPYC).", "anneals by molecular dynamics, and relaxations with a learned potential, and not DFT (76 atoms): 120 s on one shared H100.", "relaxations with a learned potential, and not DFT, 2 runs (76 to 84 atoms): 2 s each on one shared H100.", "rev-vdW-DF2 relaxation of a slab in our DFT code, 7 runs (76 to 84 atoms): 44 to 212 s each on 16 vCPUs (AMD EPYC).", "rev-vdW-DF2 single point on a slab in our DFT code, with a search for lower electronic states, 4 runs (76 to 84 atoms): 115 to 620 s each on 16 vCPUs (AMD EPYC, Intel Xeon).", "a search for a fragment's poses with the learned potential PET-MAD (72 atoms): 508 s on 16 vCPUs (AMD EPYC).", "a search for a fragment's poses among spectators with the learned potential PET-MAD (84 atoms): 374 s on 16 vCPUs (AMD EPYC).", "r²SCAN+rVV10 single point on a slab in our DFT code, with a search for lower electronic states, 2 runs (76 to 84 atoms): 130 to 389 s each on 16 vCPUs (AMD EPYC, Intel Xeon).", "optB88-vdW single point on a slab in our DFT code, with a search for lower electronic states, 2 runs (76 to 84 atoms): 94 to 162 s each on 16 vCPUs (Intel Xeon).", "RPBE single point on a slab in our DFT code, with a search for lower electronic states, 2 runs (76 to 84 atoms): 51 to 109 s each on 16 vCPUs (AMD EPYC, Intel Xeon).", "rev-vdW-DF2 force constants of an adsorbate by finite differences in our DFT code, 2 runs (84 atoms): 390 to 1,810 s each on 16 vCPUs (AMD EPYC, Intel Xeon)."]}